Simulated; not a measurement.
{"formula": "La2WO6", "space_group": "Pbca", "property": "refractive index and optical absorption", "method": {"name": "r²SCAN by independent particles, moved to HSE06's gap, without excitons, local fields, phonons or spin–orbit coupling", "program": "dft", "known_error": "In our tests on 54 crystals with direct gaps over 1.2 eV, it missed the refractive index measured below the gap by 3% on average, while Abbe numbers were about a quarter too high, and absorption near the edge was often only half the measured."}, "notes": ["If p, d or f levels of W form a band edge, spin–orbit coupling mixes them, which can brighten a weak or forbidden transition, though not one that parity forbids, and can shrink the spread between polarisations. r²SCAN misplaces the f levels of La, so the transitions from or to them are unreliable.", "The onsets share the error of HSE06's gap. In our tests on 35 oxides of early transition metals to which it gave over 4 eV, HSE06's gap was always wider than the measured one, mostly an edge of absorption, by 1.0 eV on average.", "The remaining notes are on the crystal's structure and ground state.", "In a wide-gap oxide of Ti, V, Nb, Ta, Mo or W, the gap in r²SCAN is typically 0 to 15% below the measured edge of absorption, by our tests."], "values": {"refractive_index_at_long_wavelengths": 2.11, "electronic_permittivity": 4.45, "refractive_index_at_589_nm": 2.16, "refractive_index_at_589_nm_by_polarisation": {"along a": 2.16, "along b": 2.17, "along c": 2.16}, "birefringence_at_long_wavelengths": 0.009, "birefringence_at_589_nm": 0.013, "abbe_number": 29, "onset_of_direct_absorption_at_1_per_μm_eV": 4.57, "onset_above_band_gap_eV": 0.18, "onset_of_direct_absorption_at_10_per_μm_eV": 5.11, "direct_absorption_at_589_nm_per_μm": 0, "efficiency_of_an_ideal_solar_cell_0.5_μm_thick_by_direct_absorption_percent": 0.0}, "structure": {"cell": {"a": 5.716, "b": 16.141, "c": 11.312}, "sites": [["La", "8c", 0.0601, 0.238, 0.1366], ["La", "8c", 0.0891, 0.0639, 0.3621], ["W", "8c", 0.0931, 0.1213, 0.8756], ["O", "8c", 0.0734, 0.0221, 0.7953], ["O", "8c", 0.0969, 0.6075, 0.5], ["O", "8c", 0.1309, 0.5865, 0.9492], ["O", "8c", 0.1584, 0.6643, 0.7333], ["O", "8c", 0.1435, 0.2358, 0.9206], ["O", "8c", 0.1815, 0.6484, 0.2359]], "relaxed_in": "r²SCAN", "starting_structure": "a calculated one from the Alexandria database"}, "ground_state": {"method": "r²SCAN", "program": "dft", "energy_above_hull_meV_per_atom": 12, "magnetic_order": "none"}, "notes_on_the_results": {"notes": ["Every transition is moved up by 1.00 eV, which makes the least direct gap 4.40 eV, as in HSE06. That is also its band gap, to within 0.02 eV.", "The transition across r²SCAN's least direct gap, at Γ, is weak: its Kane energy 2|p|²/m is 0.08 eV, as a mean over polarisations (0.23 along a, 0.00 along b and 0.00 along c). That is summed over the 2 transitions within about 0.03 eV of the lowest. The first transition at that point whose mean Kane energy is 1 eV or more lies 0.73 eV higher.", "Some polarisation reaches 1 per μm at 4.49 eV, and at 4.62 eV all of them do, a spread of 0.13 eV. By axis, it is first reached at 4.49 eV along a, 4.61 eV along b and 4.62 eV along c. In between, the strongest absorption falls back to 1.3 per μm, at 4.60 eV.", "Up to 11 eV, the mean ε₂, smoothed by 0.1 eV, has peaks of 6.2 at 6.0 eV and 4.3 at 7.3 eV.", "The remaining notes are on the crystal's structure and ground state.", "The crystal lies 12 meV per atom above another structure of this formula, one from the Materials Project in space group P2_12_12_1."]}, "run_times": {"this_property": ["HSE06 single point with band energies (72 atoms, 6 k-points, bands at 6 k-points): 1.9 min on 32 vCPUs (Intel Xeon).", "r²SCAN single point with independent-particle optics (72 atoms, 16 k-points, 8-point k-mesh for the optics, 739 bands, k·p interpolation between the k-points): 1.9 min on 16 vCPUs (AMD EPYC).", "r²SCAN single point with independent-particle optics (72 atoms, 16 k-points, 1 k-point for the optics, 345 empty bands): 44 s on 16 vCPUs (AMD EPYC).", "Together these used 1.7 vCPU-hours."]}}